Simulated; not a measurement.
{"formula": "AgTeO2(NO3)", "space_group": "Pbcn", "property": "phonon spectrum", "method": {"name": "harmonic phonons by finite displacements in r²SCAN", "program": "The DFT code for the forces and phonopy 4.13 for the interpolation, with our own scripts for the force constants and sums", "known_error": "In our tests of r²SCAN on insulators without moments, the highest optical frequency at Γ, without any longitudinal shift, was typically 1.3% from the measured one (91 crystals) and the entropy at 298 K 1.2% (62), with nine in ten within about 6 and 4%, but one soft polar mode was 30% too low."}, "notes": ["The force constants are from frozen waves at 8 distinct wavevectors, on a superlattice that is at least 10 Å across.", "The LO–TO splitting is from Born charges and ε∞ found by perturbation theory with r²SCAN.", "The sums over the modes are given whether or not the crystal survives to each temperature, and leave out anharmonicity and thermal expansion.", "An instability between the calculated wavevectors could be missed, as could a weak one to a uniform strain.", "The Debye temperature is that of a Debye spectrum with the same mean frequency, and can lie far from the usual one, which rests on the sound waves.", "The dispersion's lines are in the reciprocal axes of the conventional cell, and run from Γ up to the wave that doubles the primitive cell. A point with * is interpolated, which is least sure for the lowest branches, and can make a real mode imaginary. At ζ = 0 the longitudinal modes have their shift for that direction. Only the lowest and the highest modes are listed, and … stands for the rest.", "Wavevectors q are in the reciprocal axes of the conventional cell.", "The values leave out spin–orbit coupling.", "The remaining notes are on the crystal's structure and ground state.", "r²SCAN puts Cu's and Ag's filled d levels too high, so such a compound's gap is typically 0.8 to 1.5 eV too narrow, and can close."], "caution": "Some of these results are doubtful; see the notes after them.", "structure": {"cell": {"a": 5.561, "b": 14.187, "c": 5.316}, "sites": [["Ag", "4c", 0, 0.1168, 0.25], ["N", "4c", 0, 0.7567, 0.25], ["Te", "4c", 0, 0.4381, 0.25], ["O", "4c", 0, 0.846, 0.25], ["O", "8d", 0.144, 0.2864, 0.6113], ["O", "8d", 0.2056, 0.4772, 0.9369]], "relaxed_in": "r²SCAN", "starting_structure": "a measured one from the Crystallography Open Database"}, "values": {"has_imaginary_modes": null, "highest_frequency_cm-1": 1413, "optical_frequencies_at_gamma_cm-1": [20, 31, 37, 43, 55, 59, 60, 62, 63, 63, 70, 73, 82, 83, 84, 88, 88, 102, 102, 107, 108, 109, 116, 116, 120, 121, 121, 122, 134, 144, 145, 149, 149, 159, 164, 168, 169, 177, 177, 200, 206, 209, 210, 216, 217, 219, 220, 236, 238, 251, 252, 329, 334, 334, 340, 486, 490, 496, 496, 498, 498, 565, 565, 649, 649, 671, 671, 673, 701, 707, 707, 710, 711, 718, 718, 718, 718, 799, 799, 802, 802, 1063, 1064, 1064, 1064, 1322, 1322, 1345, 1370, 1370, 1381, 1381, 1413], "frequencies_at_zone_boundary_cm-1": {"q = (0, 1/2, 0)": [11, 11, 21, 21, 36, 36, 42, 42, 57, 57, 61, 61, 70, 70, 78, 78, 83, 83, 90, 90, 102, 102, 107, 107, 114, 114, 119, 119, 122, 122, 138, 138, 145, 145, 150, 150, 161, 161, 169, 169, 177, 177, 203, 203, 210, 210, 218, 218, 219, 219, 237, 237, 252, 252, 334, 334, 341, 341, 490, 490, 496, 496, 498, 498, 565, 565, 649, 649, 671, 671, 701, 701, 707, 707, 711, 711, 718, 718, 718, 718, 799, 799, 802, 802, 1064, 1064, 1064, 1064, 1322, 1322, 1370, 1370, 1381, 1381, 1413, 1413], "q = (1/2, 0, 0)": [36, 36, 38, 38, 45, 45, 53, 53, 56, 56, 60, 60, 88, 88, 97, 97, 102, 102, 104, 104, 108, 108, 109, 109, 112, 112, 123, 123, 128, 128, 137, 137, 140, 140, 140, 140, 162, 162, 169, 169, 185, 185, 190, 190, 206, 206, 209, 209, 214, 214, 232, 232, 251, 251, 338, 338, 352, 352, 472, 472, 495, 495, 501, 501, 596, 596, 648, 648, 668, 668, 678, 678, 709, 709, 709, 709, 718, 718, 718, 718, 801, 801, 801, 801, 1063, 1063, 1063, 1063, 1325, 1325, 1330, 1330, 1397, 1397, 1398, 1398], "q = (1/2, 1/2, 0)": [36, 36, 39, 39, 45, 45, 52, 52, 55, 55, 61, 61, 91, 91, 94, 94, 99, 99, 104, 104, 109, 109, 110, 110, 114, 114, 123, 123, 132, 132, 134, 134, 140, 140, 140, 140, 162, 162, 170, 170, 182, 182, 194, 194, 205, 205, 206, 206, 215, 215, 232, 232, 251, 251, 338, 338, 352, 352, 472, 472, 495, 495, 501, 501, 595, 595, 648, 648, 668, 668, 679, 679, 709, 709, 709, 709, 718, 718, 719, 719, 801, 801, 801, 801, 1063, 1063, 1063, 1063, 1326, 1326, 1330, 1330, 1397, 1397, 1397, 1397], "q = (1/2, 0, 1/2)": [40, 40, 40, 40, 60, 60, 60, 60, 68, 68, 68, 68, 80, 80, 80, 80, 88, 88, 88, 88, 103, 103, 103, 103, 115, 115, 115, 115, 125, 125, 125, 125, 164, 164, 164, 164, 170, 170, 170, 170, 177, 177, 177, 177, 200, 200, 200, 200, 234, 234, 234, 234, 311, 311, 311, 311, 453, 453, 453, 453, 516, 516, 516, 516, 642, 642, 642, 642, 658, 658, 658, 658, 709, 709, 709, 709, 718, 718, 718, 718, 801, 801, 801, 801, 1063, 1063, 1063, 1063, 1321, 1321, 1321, 1321, 1399, 1399, 1399, 1399], "q = (1/2, 1/2, 1/2)": [41, 41, 41, 41, 60, 60, 60, 60, 68, 68, 68, 68, 79, 79, 79, 79, 89, 89, 89, 89, 103, 103, 103, 103, 115, 115, 115, 115, 125, 125, 125, 125, 164, 164, 164, 164, 170, 170, 170, 170, 177, 177, 177, 177, 200, 200, 200, 200, 234, 234, 234, 234, 311, 311, 311, 311, 453, 453, 453, 453, 516, 516, 516, 516, 642, 642, 642, 642, 658, 658, 658, 658, 709, 709, 709, 709, 718, 718, 718, 718, 801, 801, 801, 801, 1063, 1063, 1063, 1063, 1321, 1321, 1321, 1321, 1399, 1399, 1399, 1399], "q = (0, 0, 1/2)": [45, 45, 49, 49, 53, 53, 54, 54, 67, 67, 72, 72, 82, 82, 83, 83, 95, 95, 102, 102, 110, 110, 110, 110, 119, 119, 120, 120, 132, 132, 135, 135, 137, 137, 138, 138, 160, 160, 161, 161, 186, 186, 189, 189, 200, 200, 200, 200, 232, 232, 233, 233, 306, 306, 310, 310, 463, 463, 467, 467, 506, 506, 507, 507, 639, 639, 646, 646, 661, 661, 662, 662, 709, 709, 709, 709, 718, 718, 718, 718, 802, 802, 802, 802, 1064, 1064, 1064, 1064, 1328, 1328, 1334, 1334, 1389, 1389, 1391, 1391], "q = (0, 1/2, 1/2)": [47, 47, 47, 47, 54, 54, 54, 54, 70, 70, 70, 70, 82, 82, 82, 82, 100, 100, 100, 100, 109, 109, 109, 109, 119, 119, 119, 119, 133, 133, 133, 133, 138, 138, 138, 138, 160, 160, 160, 160, 187, 187, 187, 187, 200, 200, 200, 200, 232, 232, 232, 232, 308, 308, 308, 308, 465, 465, 465, 465, 507, 507, 507, 507, 642, 642, 642, 642, 661, 661, 661, 661, 709, 709, 709, 709, 718, 718, 718, 718, 802, 802, 802, 802, 1064, 1064, 1064, 1064, 1331, 1331, 1331, 1331, 1390, 1390, 1390, 1390]}, "dispersion_cm-1": {"(ζ, 0, 0)": {"ζ = 0": [0, 0, 0, 20, 37, 37, 43, 55, 60, 62, 62, 63, 70, 73, 73, 82, 83, 84, "…", 1345, 1370, 1381, 1381, 1400, 1413], "ζ = 1/4*": [17, 23, 30, 41, 45, 47, 47, 56, 59, 62, 65, 70, 74, 77, 79, "…", 1372, 1386, 1389, 1389, 1401], "ζ = 1/2": [36, 36, 38, 38, 45, 45, 53, 53, 56, 56, 60, 60, 88, 88, 97, 97, 102, 102, 104, 104, 109, 109, 109, 109, 112, 112, 123, 123, 128, 128, "…", 1063, 1063, 1325, 1325, 1330, 1330, 1397, 1397, 1398, 1398]}, "(0, ζ, 0)": {"ζ = 0": [0, 0, 0, 20, 31, 37, 43, 55, 59, 60, 62, 63, 63, 70, 73, 82, 83, "…", 1370, 1370, 1381, 1381, 1412, 1413], "ζ = 1/4*": [5, 11, 17, 19, 28, 39, 43, 51, 56, 58, 60, 62, 69, 70, 75, "…", 1322, 1370, 1370, 1381, 1381, 1413, 1413], "ζ = 1/2": [11, 11, 21, 21, 36, 36, 42, 42, 57, 57, 61, 61, 70, 70, 78, 78, 83, 83, 90, 90, 102, 102, 107, 107, 114, 114, 119, 119, 122, 122, "…", 1064, 1064, 1322, 1322, 1370, 1370, 1381, 1381, 1413, 1413]}, "(0, 0, ζ)": {"ζ = 0": [0, 0, 0, 21, 31, 37, 43, 55, 59, 60, 62, 63, 63, 70, 73, 82, 83, "…", 1370, 1370, 1381, 1406, 1413], "ζ = 1/4*": [32, 32, 36, 36, 50, 51, 51, 60, 63, 70, 72, 74, 75, 76, 78, 82, "…", 1371, 1377, 1379, 1390, 1402], "ζ = 1/2": [45, 45, 49, 49, 53, 53, 54, 54, 67, 67, 72, 72, 82, 82, 83, 83, 95, 95, 102, 102, 110, 110, 110, 110, 119, 119, 120, 120, 132, 132, 135, 135, "…", 1064, 1064, 1328, 1328, 1334, 1334, 1389, 1389, 1391, 1391]}}, "density_of_states": {"bin_width_cm-1": 100, "percent_of_modes": [20, 26, 9, 3, 5, 4, 7, 9, 4, 0, 4, 0, 0, 8, 0]}, "mean_frequency_cm-1": 424, "mean_frequency_by_element_cm-1": {"Ag": 81, "N": 915, "Te": 175, "O": 444}, "debye_temperature_of_the_mean_frequency_K": 814, "widest_gap_cm-1": 259, "branch_groups": [{"branches": 64, "range_cm-1": [0, 521], "kinetic_energy_percent": {"O": 59, "Ag": 19, "Te": 18}}, {"branches": 8, "range_cm-1": [565, 701], "kinetic_energy_percent": {"O": 93}}, {"branches": 4, "range_cm-1": [707, 711], "kinetic_energy_percent": {"O": 94}}, {"branches": 4, "range_cm-1": [718, 719], "kinetic_energy_percent": {"O": 93}}, {"branches": 4, "range_cm-1": [799, 804], "kinetic_energy_percent": {"N": 77, "O": 23}}, {"branches": 4, "range_cm-1": [1063, 1065], "kinetic_energy_percent": {"O": 99}}, {"branches": 8, "range_cm-1": [1320, 1413], "kinetic_energy_percent": {"N": 71, "O": 29}}], "zero_point_energy_meV_per_atom": 78.9, "vibrational_free_energy_meV_per_atom": {"50 K": 78, "100 K": 75, "200 K": 60, "298 K": 38, "600 K": -63, "1000 K": -250}, "vibrational_entropy_J_per_K_mol_atoms": {"50 K": 3.7, "100 K": 9.4, "200 K": 18.3, "298 K": 24.8, "600 K": 38.8, "1000 K": 50.5}, "isochoric_heat_capacity_J_per_K_mol_atoms": {"50 K": 6.0, "100 K": 10.6, "200 K": 15.0, "298 K": 17.7, "600 K": 21.9, "1000 K": 23.6}, "isochoric_specific_heat_at_298_K_J_per_g_K": 0.43, "mean_on_site_force_constant_N_per_m": {"Ag": 53, "N": 889, "Te": 385, "O": 297}, "rms_displacement_along_one_axis_at_298_K_Å": null, "rms_displacement_along_one_axis_at_0_K_Å": null, "rms_displacement_by_axis_at_298_K_Å": null}, "ground_state": {"method": "r²SCAN", "program": "dft", "energy_above_hull_meV_per_atom": 15, "magnetic_order": "none"}, "notes_on_the_results": {"notes": ["The mode of 11 cm⁻¹ at q = (0, 1/2, 0) is within the calculation's noise of zero, and so might be imaginary.", "The optical frequencies at Γ are without the shift of the longitudinal modes, which takes none above the highest.", "The zone's boundary is listed only where a wave doubles the cell. The softest mode there has 41% of its kinetic energy on Te, 30% on Ag and 25% on O, and moves the atoms mostly along a.", "A mode at Γ or on the zone's boundary is too soft, beside the calculation's noise, to be sure of its frequency or that it's real, so the displacements are unsettled and may be far off, and the sums at 50 to 200 K are less sure than the rest."]}, "run_times": {"this_property": ["r²SCAN single point (32 atoms, 64 k-points): 47 s on 4 vCPUs (AMD EPYC).", "r²SCAN single point, 115 runs: from 19 s (32 atoms, 64 k-points) to 2.2 min (64 atoms, 32 k-points) on 16 vCPUs, summing to 94 min.", "r²SCAN DFPT permittivity and Born charges with their ground state (32 atoms, 40 k-points, further k-points of its own for the field's response): 65 s on 16 vCPUs (AMD EPYC).", "phonopy, phonon spectrum and thermal properties from given force constants (32 atoms): 7 s on 4 vCPUs (AMD EPYC).", "phonopy, phonon density of states from given force constants (32 atoms): 3 s on 4 vCPUs (AMD EPYC).", "phonopy, phonon dispersion from given force constants (32 atoms): 2 s on 4 vCPUs (AMD EPYC).", "Together these used 25 vCPU-hours."]}}